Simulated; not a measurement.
{"formula": "CaRu4P3", "space_group": "P4/mmm", "property": "optical response and colour of a metal", "method": {"name": "r²SCAN", "program": "dft", "known_error": "In our tests on 21 metals, its reflectance near 633 nm missed the measured one by 4 percentage points in the median, but by 19 to 28 in copper, TiN and AuAl₂, and in an earlier test by 38 in VN."}, "notes": ["The spectrum is that of independent particles, without local fields or spin–orbit coupling. The free electrons' damping isn't calculated, but taken as 0.1 eV. The transitions between bands are smeared by 0.1 eV, and their lifetimes, which would smooth peaks and dips, are left out.", "A reflectance is a flat surface's at normal incidence, and the colour is that of its mirror reflection in daylight. They and ε are means over polarisations. The film is free-standing and has that mean ε, and the sunlight is AM1.5G. The sphere is far smaller than the wavelength, and a value for a range is a mean over photon energy. The dip is the lowest clear local minimum from 390 to 750 nm, and its place is only rough.", "The lowest plasmon is taken as the first energy at which ε₁ rises through zero with an ε₂ under 2, or under 5 if that zero is sharp. The strongest peak of energy loss can lie far higher. Over 8 eV ε₁ often grazes zero, so the plasmon can be many eV wide, and another zero could have counted. Its energy hasn't been tested against measurement."], "structure": {"cell": {"a": 3.981, "c": 7.761}, "sites": [["Ca", "1a", 0, 0, 0], ["Ru", "4i", 0, 0.5, 0.3213], ["P", "1b", 0, 0, 0.5], ["P", "2h", 0.5, 0.5, 0.1771]], "relaxed_in": "r²SCAN", "starting_structure": "a calculated one from the Alexandria database"}, "values": {"unscreened_plasma_energy_of_free_electrons_eV": 4.39, "least_unscreened_plasma_energy_over_polarisations_eV": 3.79, "polarisation_of_plasmon_and_onset": "across c", "lowest_plasmon_eV": 20.82, "interband_onset_eV": null, "reflectance_percent": {"450 nm": 48, "550 nm": 39, "633 nm": 41, "650 nm": 43}, "permittivity_at_633_nm": {"ε1": 0.72, "ε2": 10}, "dip_in_reflectance": {"wavelength_nm": 560, "reflectance_percent": 39}, "interband_ε2": {"0.5 eV": 75, "0.75 eV": 47, "1 eV": 28, "1.25 eV": 19, "1.5 eV": 16, "2 eV": 10, "3 eV": 12, "5 eV": 9.6}, "colour_CIELAB": {"L*": 70, "a*": 2, "b*": -7, "C*": 8}, "sunlight_absorbed_by_an_opaque_piece_percent": 43, "daylight_through_a_10_nm_film_percent": 37, "width_of_hyperbolic_range_eV": 0.0, "absorption_of_a_small_sphere_in_water_um2_per_um3": {"400 to 700 nm": 18, "700 to 1350 nm": 7.4}, "mean_interband_ε2_from_800_to_2500_nm": 34}, "ground_state": {"method": "r²SCAN", "program": "dft", "energy_above_hull_meV_per_atom": 67, "magnetic_order": "none"}, "notes_on_the_results": {"notes": ["The free electrons' plasma energy is 4.39 eV (4.7 across c and 3.8 along c). The plasmon is given for light polarised across c, where the crystal conducts best. That polarisation's ε₁ first rises through zero at 1.90 eV, but with an ε₂ of 9.2 that is too damped to count as a plasmon. The lowest zero that is sharp, or has little loss, is the plasmon at 20.82 eV.", "Up to 8 eV, the mean ε₂ of the transitions between bands has local peaks of 15 at 2.6 eV and 11 at 4.8 eV. For light polarised across c, the ε₂ of the transitions between bands is already over 1 at 0.3 eV, the lowest energy that is looked at, so no onset is given. A clear window, in which it stays under 1 just above the plasmon, is looked for only where the plasmon lies under 5 eV.", "At 633 nm, by axis, ε is 1.4 + 9.4i across c and −0.60 + 12i along c. Depending on the polarisation, it reflects 38% across c and 46% along c, a contrast of 8 points.", "Between 0.5 and 5 eV, a small sphere of it in water absorbs with its most prominent peak at 1.84 eV, where its cross-section for each volume is 19 μm² per μm³ and ε is −1.6 + 9.3i for the polarisation that absorbs most. By 5 eV that cross-section has risen further, to 47. The sphere's plasmon needs ε₁ near −3.5 and a small ε₂.", "From 5.15 eV to 5.73 eV, ε₁ is negative for one polarisation and positive for another, and that is the widest of several such stretches. But to count as hyperbolic it has to be larger in size than ε₂ in both, and no such range is 0.05 eV wide. Within that stretch it comes nearest at 5.28 eV, where ε is −0.98 + 9.1i across c and 2.8 + 7.2i along c."]}, "run_times": {"this_property": ["r²SCAN single point with independent-particle optics (8 atoms, 486 k-points, 109 bands, k·p interpolation between the k-points): 66 s on 4 vCPUs (AMD EPYC)."]}}